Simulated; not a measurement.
{"formula": "La3Gd5O12", "space_group": "I2_12_12_1", "property": "surface energy and band edges", "of": {"face": "(1 1 1)", "terminations": ["3 O, with 6 O at 0.34 Å beneath it as cut", "2 O, with O at 0.10 Å beneath it as cut"]}, "method": {"name": "r²SCAN on a slab, with HSE06 for the band edges that are marked so", "program": "dft", "known_error": "Magnets with a gap are untested, and on ten faces of other crystals ionisation energies were on average 0.8 eV too low in r²SCAN and 0.4 eV off in HSE06, and up to 1.7 and 1.1 too low."}, "notes": ["The slab was started in the crystal's magnetic order, and no other was tried at the face.", "The band edges are the crystal's own, and leave out the face's states in the gap, which either side may hold.", "The moments are sizes, for each element's outermost atoms, however deep those lie. Each is within a sphere whose radius is about 0.4 of its atom's shortest bond, so a change in that bond at the face changes the value by that alone.", "The cut breaks 7.1 Gd–O (2.27 to 2.46 Å) and 4.3 La–O (2.38 to 2.49 Å) bonds per nm², for the two new faces together.", "The slab's two sides differ, so its energy and stress are their means, and any pair of numbers is in the order of the terminations.", "The slab's atoms weren't shaken in DFT, so any distortion that orders the orbitals at the face may have been missed. In our tests with a U on six faces whose ions have a choice of orbitals, shaking lowered two surface energies, by 12 and 23%.", "The slab is bare and stoichiometric. A learned potential (PET-OMat, with Tb for Gd) chose its cut and starting positions, from which r²SCAN relaxed it, with its middle held. A reconstruction may have been missed.", "The remaining notes are on the crystal's structure and ground state.", "The gap in r²SCAN is typically 20 to 30% too narrow, by our tests.", "r²SCAN can choose the wrong magnetic order, or give one to a crystal that really has none."], "caution": "The crystal's structure or ground state is in some doubt; see the notes after the results.", "structure": {"cell": {"a": 11.013, "b": 11.004, "c": 11.021}, "sites": [["La", "4a", 0.0259, 0, 0.25], ["La", "8d", 0.2456, 0.248, 0.747], ["Gd", "4a", 0.5291, 0, 0.25], ["Gd", "4b", 0.25, 0.0315, 0], ["Gd", "4b", 0.25, 0.5278, 0], ["Gd", "4c", 0, 0.25, 0.4737], ["Gd", "4c", 0, 0.25, 0.9696], ["O", "8d", 0.1031, 0.355, 0.6204], ["O", "8d", 0.1104, 0.1524, 0.1169], ["O", "8d", 0.1187, 0.1044, 0.8536], ["O", "8d", 0.1246, 0.3897, 0.3583], ["O", "8d", 0.1464, 0.1199, 0.3989], ["O", "8d", 0.1462, 0.3803, 0.8935]], "relaxed_in": "r²SCAN", "starting_structure": "a guess, made by putting other elements into another crystal's structure, and relaxing or resizing it with learned potentials", "slab": {"atoms": 240, "thickness_A": 19.1, "surface_cell": {"a": 15.57, "b": 15.57, "gamma": 120.0}}}, "values": {"mean_surface_energy_J_per_m2": 0.86, "ionisation_energy_eV": [5.47, 5.52], "electron_affinity_eV": [1.44, 1.49], "ionisation_energy_hse06_eV": [6.2, 6.26], "electron_affinity_hse06_eV": [1.05, 1.1], "filled_surface_states_above_valence_top_eV": 0.37, "empty_surface_states_below_conduction_bottom_eV": 0.41, "mean_tensile_surface_stress_averaged_over_directions_N_per_m": 0.6, "outer_atoms_move_out_from_slab_middle_A": [{"O": -0.14}, {"O": -0.14}], "moment_within_spheres_of_topmost_atoms_μB": [{"Gd": 6.82}, {"Gd": 6.81}], "their_moment_within_spheres_in_the_crystal_μB": [{"Gd": 6.85}, {"Gd": 6.85}]}, "ground_state": {"method": "r²SCAN", "program": "dft", "energy_above_hull_meV_per_atom": 14, "magnetic_order": "ferrimagnetic", "kind_of_order_is_decided_in_this_method": false}, "notes_on_the_results": {"notes": ["The remaining notes are on the crystal's structure and ground state.", "The magnetic order is undecided, since the lowest states are too close to rank with confidence.", "The gap depends on the order: in r²SCAN and on the same k-points, another state, with opposed spins and no net moment, has a gap that is 0.05 eV wider."]}, "run_times": {"this_property": ["The learned potential PET-OMat, first guess at the structure, which DFT may not use (40 atoms): 11 s on 4 vCPUs (AMD EPYC).", "The learned potential PET-OMat, screening and relaxations of candidate slabs, 4 runs: from 1.7 min (at most 96 atoms, 1 face) to 8.5 min (at most 200 atoms, 7 faces) on 16 vCPUs (AMD EPYC), summing to 16 min.", "r²SCAN single point, 22 runs (spin-polarised): from 32 s (40 atoms, 32 k-points) to 13 min (240 atoms, 4 k-points, cell with vacuum) on 16 vCPUs (AMD EPYC), summing to 88 min.", "r²SCAN single point (240 atoms, 4 k-points, spin-polarised, cell with vacuum): 16 min on 32 vCPUs (Intel Xeon).", "r²SCAN relaxation in a fixed cell, 2 runs (4 k-points, spin-polarised, cell with vacuum): 6.3 min (160 atoms, 5 steps) and 19 min (240 atoms, 8 steps) on 32 vCPUs.", "r²SCAN relaxation in a fixed cell, 8 runs (4 k-points, spin-polarised, cell with vacuum): from 1.8 min (80 atoms, 5 steps) to 5.2 min (120 atoms, 6 steps) on 16 vCPUs (AMD EPYC), summing to 26 min.", "r²SCAN single point with band energies (240 atoms, 4 k-points, bands at 14 k-points, spin-polarised, cell with vacuum): 19 min on 32 vCPUs (AMD EPYC).", "r²SCAN single point with band energies (40 atoms, 2×2×2 k-mesh, bands at 1 k-point, spin-polarised): 48 s on 4 vCPUs (AMD EPYC).", "r²SCAN single point with band energies, 5 runs (spin-polarised): from 25 s (40 atoms, 16 k-points, bands at 1 k-point) to 11 min (120 atoms, 9 k-points, bands at 14 k-points, cell with vacuum) on 16 vCPUs (AMD EPYC), summing to 44 min.", "HSE06 single point with band energies (40 atoms, 2×2×2 k-mesh, bands at 2 k-points, spin-polarised): 61 s on 32 vCPUs (AMD EPYC).", "HSE06 single point, 5 runs (spin-polarised, cell with vacuum): from 6.6 min (80 atoms, 4 k-points) to 8.2 min (160 atoms, 1 k-point) on 16 vCPUs (AMD EPYC), summing to 38 min.", "Together these used 89 vCPU-hours.", "These runs were for 5 cuts of its faces together."]}}